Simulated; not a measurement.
{"formula": "C16H12Cu2HgI4N2S", "space_group": "C2/c", "property": "refractive index and optical absorption", "method": {"name": "r²SCAN+rVV10 by independent particles, moved to HSE06's gap, without excitons, local fields, phonons or spin–orbit coupling", "program": "dft", "known_error": "In our tests on 54 crystals with direct gaps over 1.2 eV, it missed the refractive index measured below the gap by 3% on average, while Abbe numbers were about a quarter too high, and absorption near the edge was often only half the measured."}, "notes": ["Local fields, which are strong in a molecule or a molecular ion, would lower the index most along its bonds, and can halve the birefringence. If p, d or f levels of Hg and I form a band edge, spin–orbit coupling mixes them, which can brighten a weak or forbidden transition, though not one that parity forbids, and can shrink the spread between polarisations.", "The onsets share the error of HSE06's gap. In our tests on 80 compounds of Cu or Ag, HSE06 missed the measured gap by 0.35 eV on average, and was usually too narrow.", "The remaining notes are on the crystal's structure and ground state.", "r²SCAN binds monovalent Cu in halides too weakly against divalent Cu and the metal, by 0.3 to 0.5 eV for each Cu atom in our tests against measurement. So it makes the real CuCl, CuBr and CuI unstable, and halides with less Cu too stable.", "r²SCAN+rVV10 puts Cu's and Ag's filled d levels too high, so such a compound's gap is typically 0.6 to 1.1 eV too narrow, and can close."], "caution": "Some of these results are doubtful; see the notes after them.", "values": {"refractive_index_at_long_wavelengths": 2.07, "electronic_permittivity": 4.27, "refractive_index_at_589_nm": 2.21, "refractive_index_at_589_nm_by_polarisation": {"at 28° from a": 2.08, "along b": 2.12, "at 22° from c": 2.41}, "birefringence_at_long_wavelengths": 0.255, "birefringence_at_589_nm": 0.33, "abbe_number": null, "onset_of_direct_absorption_at_1_per_μm_eV": 2.58, "onset_above_band_gap_eV": 0.13, "onset_of_direct_absorption_at_10_per_μm_eV": 3.05, "direct_absorption_at_589_nm_per_μm": 0, "efficiency_of_an_ideal_solar_cell_0.5_μm_thick_by_direct_absorption_percent": 11.2}, "structure": {"cell": {"a": 9.789, "b": 14.061, "c": 16.13, "beta": 95.59}, "sites": [["N", "8f", 0.23, 0.2276, 0.3105], ["H", "8f", 0.0619, 0.1817, 0.0915], ["H", "8f", 0.0763, 0.0022, 0.8437], ["H", "8f", 0.1, 0.0125, 0.1958], ["H", "8f", 0.1374, 0.1127, 0.963], ["H", "8f", 0.1412, 0.3791, 0.5033], ["H", "8f", 0.2178, 0.4419, 0.3727], ["Cu", "8f", 0.1948, 0.2088, 0.7774], ["Hg", "4e", 0, 0.5392, 0.25], ["C", "8f", 0.0128, 0.1539, 0.4563], ["C", "8f", 0.023, 0.0375, 0.6681], ["C", "8f", 0.0288, 0.1161, 0.9711], ["C", "8f", 0.0676, 0.0811, 0.5909], ["C", "8f", 0.1528, 0.1552, 0.4447], ["C", "8f", 0.1953, 0.1938, 0.3704], ["C", "8f", 0.207, 0.0844, 0.5791], ["C", "8f", 0.2507, 0.1198, 0.5062], ["S", "4e", 0, 0.8742, 0.25], ["I", "8f", 0.1248, 0.3434, 0.8783], ["I", "8f", 0.1297, 0.4104, 0.1445]], "relaxed_in": "r²SCAN+rVV10", "starting_structure": "a measured one from the Crystallography Open Database"}, "ground_state": {"method": "r²SCAN+rVV10", "program": "dft", "energy_above_hull_meV_per_atom": 214, "magnetic_order": "none"}, "notes_on_the_results": {"notes": ["Every transition is moved up by 0.93 eV, which makes the least direct gap 2.45 eV, as in HSE06. That is also its band gap.", "The transition across r²SCAN+rVV10's least direct gap, at Γ, is weak: its Kane energy 2|p|²/m is 0.24 eV, as a mean over polarisations. That is summed over the 2 transitions within about 0.03 eV of the lowest. The first transition at that point whose mean Kane energy is 1 eV or more lies 1.89 eV higher.", "Some polarisation reaches 1 per μm at 2.47 eV, and at 2.69 eV all of them do, a spread of 0.22 eV. The first polarisation lies at 41° from a and the last along b, 90° apart.", "Up to 9 eV, the mean ε₂, smoothed by 0.1 eV, has peaks of 2.3 at 3.5 eV, 4.2 at 5.1 eV and 3.8 at 6.4 eV.", "The mean index rises by 0.1846 from 656 to 486 nm, for an Abbe number of 6.5, which doesn't count, since the crystal absorbs at or near those wavelengths.", "Sunlight (AM1.5G) offers 6.8 mA/cm² above the band gap of 2.45 eV, of which a film 500 nm thick on a mirror, with no reflection at its front, absorbs 5.6. With only the radiative loss of a perfect absorber with that gap, a film's efficiency would be 11.2%.", "Spin–orbit coupling, which is left out, narrows the least direct gap by 0.09 eV, and may move the onsets by as much."]}, "run_times": {"this_property": ["HSE06 single point with band energies (76 atoms, 9 k-points, bands at 6 k-points): 86 s on 32 vCPUs (Intel Xeon).", "r²SCAN+rVV10 single point with independent-particle optics (76 atoms, 18 k-points, 450 bands, k·p interpolation between the k-points): 4.4 min on 16 vCPUs (Intel Xeon).", "r²SCAN+rVV10 single point with independent-particle optics (76 atoms, 18 k-points, 1 k-point for the optics, 108 empty bands): 84 s on 16 vCPUs (Intel Xeon).", "Together these used 2.3 vCPU-hours."]}}